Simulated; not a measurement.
{"formula": "K3Nb3O6(BO3)2", "space_group": "P-62m", "property": "refractive index and optical absorption", "method": {"name": "r²SCAN by independent particles, moved to HSE06's gap, without excitons, local fields, phonons or spin–orbit coupling", "program": "dft", "known_error": "In our tests on 54 crystals with direct gaps over 1.2 eV, it missed the refractive index measured below the gap by 3% on average, while Abbe numbers were about a quarter too high, and absorption near the edge was often only half the measured."}, "notes": ["The onsets share the error of HSE06's gap. In our tests on 25 oxides of early transition metals to which it gave 2 to 4 eV, HSE06 missed the measured gap, mostly an edge of absorption, by 0.4 eV on average, and was usually too wide.", "The remaining notes are on the crystal's structure and ground state.", "A measured crystal that otherwise matches it is reported with a distortion to a lower symmetry, which the calculated one lacks.", "The gap in r²SCAN is typically 20 to 30% too narrow, by our tests."], "values": {"refractive_index_at_long_wavelengths": 2.01, "electronic_permittivity": 4.05, "refractive_index_at_589_nm": 2.08, "refractive_index_at_589_nm_by_polarisation": {"across c": 2.06, "along c": 2.12}, "birefringence_at_long_wavelengths": 0.05, "birefringence_at_589_nm": 0.061, "abbe_number": 20, "onset_of_direct_absorption_at_1_per_μm_eV": 4.2, "onset_above_band_gap_eV": 0.73, "onset_of_direct_absorption_at_10_per_μm_eV": 4.63, "direct_absorption_at_589_nm_per_μm": 0, "efficiency_of_an_ideal_solar_cell_0.5_μm_thick_by_direct_absorption_percent": 0.2}, "structure": {"cell": {"a": 8.826, "c": 3.9}, "sites": [["K", "3f", 0.4048, 0, 0], ["Nb", "3g", 0.7539, 0, 0.5], ["B", "2d", "1/3", "2/3", 0.5], ["O", "3f", 0.736, 0, 0], ["O", "3g", 0.1786, 0, 0.5], ["O", "6k", 0.1891, 0.6861, 0.5]], "relaxed_in": "r²SCAN", "starting_structure": "a calculated one from the Materials Project"}, "ground_state": {"method": "r²SCAN", "program": "dft", "energy_above_hull_meV_per_atom": 0, "magnetic_order": "none"}, "notes_on_the_results": {"notes": ["Every transition is moved up by 0.99 eV, which makes the least direct gap 3.56 eV, as in HSE06. The band gap in HSE06 is 3.47 eV, and without phonons nothing is absorbed between the two.", "The transition across r²SCAN's least direct gap, at Γ, is weak: its Kane energy 2|p|²/m is 0.15 eV, as a mean over polarisations (0.00 across c and 0.46 along c). The first transition at that point whose mean Kane energy is 1 eV or more lies 1.12 eV higher.", "Direct absorption that is under 1 per μm, but can still matter in a thick piece, begins at the least direct gap of 3.56 eV.", "Some polarisation reaches 1 per μm at 4.10 eV, and at 4.20 eV all of them do, a spread of 0.10 eV. By axis, it is first reached at 4.20 eV across c and 4.10 eV along c.", "Up to 11 eV, the mean ε₂, smoothed, has peaks of 8.3 at 5.2 eV, 7.7 at 6.3 eV and 2.0 at 9.0 eV."]}, "run_times": {"this_property": ["HSE06 single point with band energies (20 atoms, 54 k-points, bands at 2 k-points): 37 s on 16 vCPUs (AMD EPYC).", "r²SCAN single point with independent-particle optics, 2 runs (20 atoms, 112 k-points): 29 s (1 k-point for the optics, 47 empty bands) and 11 min (73 empty bands) on 4 vCPUs (AMD EPYC).", "Together these used 55 vCPU-minutes."]}}